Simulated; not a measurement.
{"formula": "FeSbTe", "space_group": "P2_1/c", "property": "surface energy and work function", "of": {"face": "(0 0 1)", "termination": "SbTe, with 2 Fe at 0.63 Å beneath it as cut"}, "method": {"name": "r²SCAN on a slab", "program": "dft", "known_error": "In our r²SCAN tests on four faces of Fe and Ni, work functions were 0.25 to 1.0 eV too low, and Fe's mean surface energy matched measurement; other magnets' are untested."}, "notes": ["The slab was started in the crystal's magnetic order, and no other was tried at the face.", "The surface stress is rough: in our test on one face of a metal, it went from 0.8 to 1.9 N/m with the mesh and the thickness.", "The moments are sizes, for each element's outermost atoms, however deep those lie. Each is within a sphere whose radius is about 0.4 of its atom's shortest bond, so a change in that bond at the face changes the value by that alone.", "The cut breaks 4.7 Fe–Sb (2.59 Å) and 4.7 Fe–Te (2.60 Å) bonds per nm², for the two new faces together.", "The slab is bare and stoichiometric. A learned potential (PET-OMat) chose its cut and starting positions, from which r²SCAN relaxed it, with its middle held. A reconstruction may have been missed, and no other thickness was tried.", "The values leave out spin–orbit coupling.", "The remaining notes are on the crystal's structure and ground state.", "A non-collinear magnetic order, of which none was calculated, may be lower.", "r²SCAN can give a metal moments that are too large, or that the real one lacks, and can choose the wrong order."], "values": {"surface_energy_J_per_m2": 0.52, "work_function_eV": 4.67, "tensile_surface_stress_averaged_over_directions_N_per_m": -0.4, "outer_atoms_move_out_from_slab_middle_A": {"Te": 0.2, "Sb": 0.06}, "moment_within_spheres_of_topmost_atoms_μB": {"Fe": 2.49}, "their_moment_within_spheres_in_the_crystal_μB": {"Fe": 1.51}}, "structure": {"cell": {"a": 6.573, "b": 6.41, "c": 6.565, "beta": 112.06}, "sites": [["Fe", "4e", 0.2474, 0.0008, 0.2469], ["Sb", "4e", 0.3581, 0.1459, 0.6417], ["Te", "4e", 0.1496, 0.6373, 0.3484]], "relaxed_in": "r²SCAN", "starting_structure": "a calculated one from the Materials Project", "slab": {"atoms": 24, "thickness_A": 12.2, "surface_cell": {"a": 6.41, "b": 6.57, "gamma": 90.0}}}, "ground_state": {"method": "r²SCAN", "program": "dft", "energy_above_hull_meV_per_atom": 82, "magnetic_order": "antiferromagnetic"}, "run_times": {"this_property": ["The learned potential PET-OMat, first guess at the structure, which DFT may not use (12 atoms): 8 s on 4 vCPUs (AMD EPYC).", "The learned potential PET-OMat, screening and relaxations of candidate slabs, 3 runs (at most 96 atoms): from 51 s (1 face) to 4.6 min (14 faces) on 16 vCPUs, summing to 6.7 min.", "r²SCAN relaxation in a fixed cell, 3 runs (24 atoms, 36 k-points, spin-polarised, cell with vacuum): from 1.8 min (5 steps) to 3.9 min (8 steps) on 16 vCPUs (AMD EPYC), summing to 8.0 min.", "r²SCAN single point, 6 runs (spin-polarised): from 1.7 min to 4.7 min (both of those: 24 atoms, 81 k-points, cell with vacuum) on 16 vCPUs, summing to 14 min.", "Together these used 7.8 vCPU-hours.", "These runs were for 3 cuts of its faces together."]}}